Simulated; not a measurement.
{"formula": "Mg2Cd2TeSe3", "space_group": "C2", "property": "effective masses", "method": {"name": "r²SCAN+rVV10 without spin–orbit coupling or phonons, as the bare bands' conductivity masses, averaged over each edge's carriers at 300 K", "program": "The DFT code and BoltzTraP2 26.3.1", "known_error": "In our tests against HSE06 with spin–orbit coupling, r²SCAN's mean masses were 8% off for the electrons of 12 semiconductors and 13% off for the holes of nine, which were mostly too light."}, "notes": ["A carrier's mass is the harmonic mean over directions.", "The distance to the next band is the least at one k-point, among the states within 0.1 eV of the edge.", "Spin–orbit coupling on its heavy atoms can change the masses markedly.", "The remaining notes are on the crystal's structure and ground state.", "The gap in r²SCAN+rVV10 is typically 20 to 30% too narrow, by our tests.", "With spin–orbit coupling a gap in r²SCAN+rVV10 is usually too narrow, so it needn't be nearer the real one than the gap without."], "values": {"electron_mass_mₑ": 0.18, "electron_masses_by_direction_mₑ": {"at 18° from the normal to the ab plane": 0.17, "along b": 0.18, "at 18° from a": 0.18}, "electron_density_of_states_mass_mₑ": 0.17, "effective_density_of_conduction_states_at_300_K_per_cm3": 1.8e+18, "conduction_bottom_at": "Γ", "distance_to_the_next_conduction_band_eV": 1.38, "hole_mass_mₑ": 0.91, "hole_masses_by_direction_mₑ": {"at 20° from the normal to the ab plane": 0.57, "along b": 1.0, "at 20° from a": 1.9}, "hole_density_of_states_mass_mₑ": 1.5, "effective_density_of_valence_states_at_300_K_per_cm3": 4.5e+19, "valence_top_at": "Γ", "distance_to_the_next_valence_band_eV": 0.0}, "structure": {"cell": {"a": 13.672, "b": 6.128, "c": 6.129, "beta": 116.44}, "sites": [["Mg", "4c", 0.132, 0, 0.3975], ["Cd", "4c", 0.128, 0.4753, 0.8691], ["Te", "2a", 0, 0.7496, 0], ["Se", "2b", 0, 0.2245, 0.5], ["Se", "4c", 0.25, 0.2359, 0.2595]], "relaxed_in": "r²SCAN+rVV10", "starting_structure": "a calculated one from the Open Quantum Materials Database"}, "ground_state": {"method": "r²SCAN+rVV10", "program": "dft", "energy_above_hull_meV_per_atom": 49, "magnetic_order": "none"}, "run_times": {"this_property": ["r²SCAN+rVV10 single point with band energies (8 atoms, 36 k-points, bands at 72 k-points): 24 s on 4 vCPUs (AMD EPYC).", "r²SCAN+rVV10 single point with band energies, 4 runs (8 atoms, 36 k-points): from 13 s (bands at 262 k-points) to 16 s (bands at 279 k-points) on 16 vCPUs (AMD EPYC), summing to 56 s.", "BoltzTraP2, band interpolation and Boltzmann transport (8 atoms, 4 bands, 593 irreducible k-points): 6 s on 4 vCPUs (AMD EPYC).", "Together these used 17 vCPU-minutes."]}}